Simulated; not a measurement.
{"formula": "KTiO(AsO4)", "space_group": "Pna2_1", "property": "relaxed structure and ground state", "method": {"name": "LDA", "program": "dft", "in_general": "The crystal is relaxed with density functional theory in a plane-wave PAW code, using LDA, the local density approximation, with spin. DFT starts from a learned potential's guess (PET-MAD or PET-OMat) where that lies near the starting structure, and from the starting structure too where the guess goes far. A few collinear magnetic orders are tried wherever a moment survives, and the relaxation keeps the starting symmetry unless such an order lowers it. All this is at 0 K, for perfectly ordered crystals, without zero-point energy, spin–orbit coupling, a Hubbard U or long-range dispersion forces.", "caveats": ["Its PAW files were made for PBE, and in tests two programs' LDA formation energies typically differed by 0.01 eV per atom, and by 0.02 in oxides."]}, "structure": {"cell": {"a": 12.959, "b": 6.485, "c": 10.663}, "sites": [["K", "4a", 0.11, 0.2028, 0], ["K", "4a", 0.1283, 0.7772, 0.2574], ["Ti", "4a", 0.1257, 0.5086, 0.5546], ["Ti", "4a", 0.2444, 0.7664, 0.8076], ["As", "4a", 0.003, 0.3312, 0.3004], ["As", "4a", 0.1807, 0.0109, 0.5493], ["O", "4a", 0.0033, 0.5365, 0.6643], ["O", "4a", 0.012, 0.5051, 0.4151], ["O", "4a", 0.0986, 0.8289, 0.8236], ["O", "4a", 0.1079, 0.1786, 0.2837], ["O", "4a", 0.1039, 0.2126, 0.5784], ["O", "4a", 0.1051, 0.8091, 0.5132], ["O", "4a", 0.2163, 0.5667, 0.6731], ["O", "4a", 0.2187, 0.4584, 0.4229], ["O", "4a", 0.2367, 0.539, 0.927], ["O", "4a", 0.2407, 0.4714, 0.173]], "relaxed_in": "LDA", "starting_structure": "a measured one from the Crystallography Open Database", "before_relaxation": {"space_group": "Pna2_1", "cell": {"a": 13.13, "b": 6.581, "c": 10.781}, "sites": [["K", "4a", 0.1075, 0.1977, 0], ["K", "4a", 0.1227, 0.7802, 0.2568], ["Ti", "4a", 0.1256, 0.5058, 0.5689], ["Ti", "4a", 0.2472, 0.7678, 0.819], ["As", "4a", 0.0019, 0.3304, 0.3113], ["As", "4a", 0.1814, 0.0065, 0.5592], ["O", "4a", 0.0066, 0.5341, 0.6784], ["O", "4a", 0.0129, 0.4948, 0.4274], ["O", "4a", 0.0988, 0.8262, 0.8311], ["O", "4a", 0.1061, 0.1822, 0.2926], ["O", "4a", 0.1057, 0.2065, 0.5872], ["O", "4a", 0.1081, 0.8057, 0.5229], ["O", "4a", 0.2177, 0.5555, 0.6813], ["O", "4a", 0.2206, 0.4569, 0.4313], ["O", "4a", 0.238, 0.5414, 0.9376], ["O", "4a", 0.2404, 0.4648, 0.18]]}}, "values": {"volume_Å3_per_atom": 14.0, "density_g_per_cm3": 3.59, "formation_energy_eV_per_atom": -2.433, "band_gap_eV": 3.24, "least_direct_gap_eV": 3.24, "magnetic_order": "none"}, "measured": ["Measured at an unlisted temperature: a = 13.130 Å, b = 6.581 Å and c = 10.781 Å (Mayo et al., Acta Crystallographica B, 1994; COD 2101228). The relaxed volume is 3.8% smaller. In the measured cell, the relaxed fractional coordinates put every atom within 0.13 Å of its measured place."], "notes_on_the_results": {"notes": ["Relaxed KTiO(AsO₄): space group Pna2_1, 64 atoms in the primitive cell, 14.00 Å³ per atom, 3.59 g/cm³", "Neighbours: K1 has 9 O at 2.63 to 3.07 Å. K2 has 9 O (8 at 2.62 to 3.04 and 1 at 3.56 Å) [3 more O at 3.90 to 3.98 Å]. Ti1 and Ti2 have 6 O at 1.76 to 2.09 Å [TiO₆ octahedron, uneven bonds, angles 76 to 102°]. As1 and As2 have 4 O at 1.67 to 1.70 Å [AsO₄ tetrahedron, angles 104 to 116°]. O1, O2, O6 and O9 have 1 As at 1.67 to 1.70 Å, 1 Ti at 1.95 to 2.09 Å (As–O–Ti 123 to 129°) and 2 K at 2.63 to 3.04 Å. O3 has 1 As at 1.69 Å, 1 Ti at 1.94 Å (As–O–Ti 128°) and 1 K at 3.07 Å. O4 and O10 have 1 As at 1.69 Å, 1 Ti at 1.97 to 2.01 Å (As–O–Ti 126 to 128°) and 2 K (1 at 2.62 to 2.63 and 1 at 3.03 to 3.05 Å). O5 has 1 As at 1.67 Å, 1 Ti at 1.96 Å (As–O–Ti 131°) and 1 K at 3.56 Å. O7 and O8 have 2 Ti at 1.76 to 1.97 Å (142 to 143° apart) and 2 K at 2.85 to 3.04 Å. The shortest K–As distance is 3.35 Å, Ti–Ti 3.50 Å, K–Ti 3.61 Å and K–K 3.90 Å.", "Formation energy: −2.433 eV per atom, from bcc K (space group Im-3m), ω-Ti (space group P6/mmm; LDA puts this form 24 meV per atom lower than hcp Ti), grey As (space group R-3m) and O₂ molecules.", "Magnetism: no moments survive from a start with parallel spins.", "Band gap (LDA): 3.24 eV, direct, at Γ."]}, "run_times": {"this_calculation": ["The learned potential PET-MAD, first guess at the structure, which DFT may not use (64 atoms): 21 s on 4 vCPUs (AMD EPYC).", "LDA single point, 2 runs (64 atoms): 32 s (54 k-points) and 34 s (12 k-points, spin-polarised) on 16 vCPUs.", "LDA relaxation (64 atoms, 12 k-points, 7 steps): 32 s on 16 vCPUs (AMD EPYC).", "LDA single point with band energies, 2 runs (64 atoms, 12 k-points): 19 s (bands at 15 k-points) and 44 s (bands at 39 k-points) on 16 vCPUs (AMD EPYC).", "Together these used 44 vCPU-minutes."]}}